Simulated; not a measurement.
{"formula": "Rb2Pd3ZrS6", "space_group": "Fmmm", "property": "relaxed structure and formation energy", "method": {"name": "r²SCAN", "program": "dft", "known_error": "On compounds other than oxides and halides in our tests, it missed measured formation enthalpies by 0.06 eV per atom and volumes by 1.6% on average. Its competing phases and elements may have used any of our builds. Put on one zero, their energies agreed within 0.13 meV per atom in nine of ten, but about one magnetic run in fifty ended in another state."}, "notes": ["A learned potential took the relaxation's first steps, and DFT finished it. No distortion of lower symmetry was looked for, except any that an order of spins or orbitals brings, so the crystal may be unstable against one.", "The hull is built from a list of measured and predicted phases of these elements, in the same method. Most of those were relaxed by a learned potential and then loosely by DFT, which in a few left the potential's cell as it was.", "In our tests the cohesive energies of 22 transition metals missed by 0.4 eV per atom on average, and a compound carries its elements' errors in proportion.", "A label such as Rb1 counts that element's sites, in the structure's order.", "Our list of phases has no other structure of this formula, so none was compared.", "The gap in r²SCAN is typically 20 to 30% too narrow, by our tests."], "values": {"formation_energy_eV_per_atom": -1.176, "energy_above_hull_meV_per_atom": 0, "cohesive_energy_eV_per_atom": 4.28, "band_gap_eV": 1.42, "gap_is_direct": false, "least_direct_gap_eV": 1.51, "density_g_per_cm3": 4.35, "volume_Å3_per_atom": 24.61, "magnetic_order": "none", "dimensions_of_bonding": 3, "is_polar": false, "nearest_neighbours_Å": {"Pd–S": 2.34, "Zr–S": 2.58, "Rb–S": 3.28}, "neighbours": {"Rb1": "8 S at 3.28 Å", "Rb2": "10 S (2 at 3.72, 4 at 3.77 and 4 at 3.78 Å)", "Pd1 and Pd2": "4 S at 2.34 to 2.36 Å, 2 Pd at 3.15 to 3.19 Å and 2 Zr at 3.25 to 3.29 Å [PdS₄ square, angles 82 to 97°]", "Zr": "6 S (4 at 2.58 and 2 at 2.61 Å) and 6 Pd (2 at 3.25, 2 at 3.26 and 2 at 3.29 Å) [ZrS₆ trigonal prism]", "S1": "2 Pd at 2.35 Å (86° apart), 1 Zr at 2.61 Å and 3 Rb (2 at 3.28 and 1 at 3.72 Å)", "S2": "2 Pd at 2.34 and 2.36 Å, 1 Zr at 2.58 Å and 3 Rb (1 at 3.28, 1 at 3.77 and 1 at 3.78 Å)"}, "lowest_mixture_of_other_formulas": [{"formula": "PdS", "space_group": "P4_2/m", "share_of_atoms": 0.5, "formation_energy_eV_per_atom": -0.467, "structure_is_from": "the Materials Project"}, {"formula": "Rb2ZrS3", "space_group": "C2/c", "share_of_atoms": 0.5, "formation_energy_eV_per_atom": -1.733, "structure_is_from": "Alexandria"}], "energy_above_that_mixture_meV_per_atom": -76}, "structure": {"cell": {"a": 9.7, "b": 14.532, "c": 16.763}, "sites": [["Rb", "8f", 0.25, 0.25, 0.25], ["Rb", "8h", 0, 0.1965, 0], ["Pd", "8g", 0.33, 0, 0], ["Pd", "16n", 0.1645, 0, 0.1613], ["Zr", "8i", 0, 0, 0.3328], ["S", "16m", 0, 0.1059, 0.2074], ["S", "32p", 0.1822, 0.1072, 0.396]], "relaxed_in": "r²SCAN", "before_relaxation": {"source": "a guess, made by putting other elements into another crystal's structure, and relaxing or resizing it with learned potentials", "space_group": "Fmmm", "cell": {"a": 9.669, "b": 14.459, "c": 16.768}, "sites": [["Rb", "8f", 0.25, 0.25, 0.25], ["Rb", "8h", 0, 0.2015, 0], ["Pd", "8g", 0.3326, 0, 0], ["Pd", "16n", 0.1652, 0, 0.1613], ["Zr", "8i", 0, 0, 0.3326], ["S", "16m", 0, 0.107, 0.2067], ["S", "32p", 0.1816, 0.1084, 0.396]]}}, "notes_on_the_results": {"notes": ["Through its 4 S, each Pd shares edges with 2 Pd and 2 Zr. Through its 6 S, Zr shares edges with 6 Pd. That count leaves out Rb.", "The formation energy is relative to bcc Rb, fcc Pd (ferromagnetic in r²SCAN, unlike the real metal; the moments lower that metal by about 10 meV per Pd atom), ω-Zr (lower in r²SCAN than its usual form) and orthorhombic S₈.", "The relaxed crystal is itself among the listed phases, one built by analogy with a form of Rb₂Pd₃US₆.", "No moments survive from a start with parallel spins.", "The band gap is indirect, from a point near k = (0.67, 0, 0) to the zone-boundary point k = (0, 1, 1). At their nearest, the two edges' k-points lie 0.22 Å⁻¹ apart. The least direct gap lies at a point near k = (0.86, 0, 0). Here k is in the reciprocal axes of the conventional cell."]}, "run_times": {"relaxation_and_ground_state": ["The learned potential PET-MAD, first guess at the structure, which DFT may not use (24 atoms): 10 s on 4 vCPUs (Intel Xeon).", "r²SCAN single point (24 atoms, 16 k-points, spin-polarised): 39 s on 4 vCPUs (Intel Xeon).", "r²SCAN relaxation, 3 runs (24 atoms): from 14 s (72 k-points, 2 steps) to 22 s (16 k-points, 5 steps) on 16 vCPUs (Intel Xeon), summing to 52 s.", "r²SCAN single point with band energies, 3 runs (24 atoms, 16 k-points): from 8 s (bands at 30 k-points) to 22 s (bands at 61 k-points) on 16 vCPUs, summing to 48 s.", "Together these used 30 vCPU-minutes."]}}